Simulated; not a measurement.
{"formula": "MgHgF6", "space_group": "R-3", "property": "band gap", "method": {"name": "HSE06, without phonons or spin–orbit coupling, but for the values that name the coupling", "program": "dft", "known_error": "We have no test on such magnets, and in our tests on 44 magnetic insulators of 3d metals HSE06 missed the measured gap by 0.7 eV on average."}, "notes": ["The least direct gap is taken within one spin.", "HSE06's band edges were sought on its k-mesh, at points where the ground state's bands lie at or near their edges, and where its own levels pointed to a narrower gap. So a place that symmetry doesn't fix is usually taken from those bands, and is only rough.", "That is with the moments along c, and is only an estimate, since a magnet's band edges may be other states in the two methods.", "Coordinates of k are in the reciprocal axes of the conventional cell.", "The remaining notes are on the crystal's structure and ground state.", "r²SCAN can choose the wrong magnetic order, or give one to a crystal that really has none."], "values": {"band_gap_eV": 2.43, "gap_type": "between opposite spins", "valence_top_at": "zone-boundary point k = (0.5, 0, 0.5)", "conduction_bottom_at": "near k = (0.21, 0.16, 0.97)", "least_direct_gap_eV": 2.94, "least_direct_gap_at": "near k = (0.21, 0.21, 0.88)", "band_gap_with_spin_orbit_eV": 2.39, "sizes_of_the_largest_moments_within_atomic_spheres_μB": {"Hg": 0.63, "F": 0.23}}, "structure": {"cell": {"a": 5.056, "c": 14.135}, "sites": [["Mg", "3a", 0, 0, 0], ["Hg", "3b", 0, 0, 0.5], ["F", "18f", 0.0078, 0.3496, 0.7474]], "relaxed_in": "r²SCAN", "starting_structure": "a calculated one from the Alexandria database"}, "ground_state": {"method": "r²SCAN", "program": "dft", "energy_above_hull_meV_per_atom": 103, "band_gap_eV": 1.11, "band_gap_with_spin_orbit_eV": 1.07, "magnetic_order": "ferromagnetic"}, "notes_on_the_results": {"notes": ["The valence top is in the majority spin, and the conduction bottom in the other.", "The gap with spin–orbit coupling is HSE06's, less the 0.04 eV that the coupling takes from the gap in r²SCAN on this structure."]}, "run_times": {"this_property": ["HSE06 single point with band energies (8 atoms, 4×4×4 k-mesh, bands at 2 k-points, spin-polarised): 19 s on 16 vCPUs (Intel Xeon)."]}}